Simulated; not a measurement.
{"formula": "SrGa2Si2O8", "space_group": "C2/c", "property": "point defect", "of": {"defect": "Cr on Ga's site", "site": ["Ga", "8f", 0.1301, 0.0713, 0.8804]}, "method": {"name": "r²SCAN supercell at one k-point, searched from several starting structures in PBEsol, corrected for its size, and set against HSE06's band edges", "program": "VASP 6.6.1, with our DFT code for the band edges and the permittivity, and pydefect 0.10.1 for the correction", "known_error": "Twenty-nine levels of Ti to Cu, nearly all in tetrahedral semiconductors, were 0.2 eV from measured ones on average, but both in gaps of over 3.5 eV were 0.8 too high; formation energies were 0.5 eV off for Schottky and Frenkel pairs, nearly all in halides, and a like calculation of neutral oxygen vacancies was 0.8 eV off."}, "notes": ["The remaining notes are on the crystal's structure and ground state.", "A real form can lie above another if it is made at high pressure or temperature. DFT can also misrank two forms, as r²SCAN puts rutile above anatase, and hcp Co above bcc.", "The gap in r²SCAN is typically 20 to 30% too narrow, by our tests."], "caution": "Some of these results are doubtful; see the notes after them.", "structure": {"cell": {"a": 13.253, "b": 13.169, "c": 8.504, "beta": 99.93}, "sites": [["Sr", "8f", 0.1842, 0.2463, 0.1993], ["Ga", "8f", 0.0799, 0.3735, 0.5242], ["Ga", "8f", 0.1301, 0.0713, 0.8804], ["Si", "8f", 0.0792, 0.1396, 0.508], ["Si", "8f", 0.1444, 0.4215, 0.9021], ["O", "8f", 0.0439, 0.1339, 0.9973], ["O", "8f", 0.059, 0.3743, 0.9977], ["O", "8f", 0.1076, 0.2503, 0.4405], ["O", "8f", 0.1189, 0.0647, 0.3795], ["O", "8f", 0.1356, 0.4568, 0.392], ["O", "8f", 0.1414, 0.1267, 0.6884], ["O", "8f", 0.1474, 0.3712, 0.729], ["O", "8f", 0.2503, 0.3751, 0.0061]], "relaxed_in": "r²SCAN", "starting_structure": "a measured one from the Crystallography Open Database"}, "values": {"host_band_gap_eV": 5.86, "stable_charges": [3, 2, 1, 0, -1, -2], "transition_levels": [{"charges": "+3/+2", "above_valence_band_eV": 0.22, "below_conduction_band_eV": 5.64}, {"charges": "+2/+1", "above_valence_band_eV": 1.12, "below_conduction_band_eV": 4.74}, {"charges": "+1/0", "above_valence_band_eV": 3.26, "below_conduction_band_eV": 2.6}, {"charges": "0/-1", "above_valence_band_eV": 4.64, "below_conduction_band_eV": 1.22}, {"charges": "-1/-2", "above_valence_band_eV": 5.59, "below_conduction_band_eV": 0.27}], "formation_energy_with_fermi_level_at_valence_band_top_eV": {"+3": -3.06, "+2": -2.84, "+1": -1.72, "0": 1.54, "-1": 6.18, "-2": 11.77, "-3": 17.85}, "formation_energy_with_fermi_level_in_mid_gap_eV": 1.21, "growth_for_these_energies": {"favours_the_defect": "most", "chemical_potentials_from_elements_at_0_K_eV": {"Cr": -4.15, "Ga": -3.32}, "in_equilibrium_with": ["solid SiO₂ from the Materials Project", "solid SrSiO₃ from the Materials Project", "solid Cr₂O₃ from the Materials Project"]}, "unpaired_electrons": {"+3": 0, "+2": 1, "+1": 2, "0": 3, "-1": 4, "-2": 3}, "capture_of_a_carrier": {"charge_before": 0, "captures": "hole", "zero_phonon_line_eV": 3.26, "relaxation_energy_eV": 1.55, "mean_phonon_energy_meV": 80, "huang_rhys_factor": null, "classical_barrier_to_nonradiative_capture_eV": 0.47, "emission_peak_if_radiative_eV": 1.71, "emission_width_at_300_K_eV": 0.87}}, "ground_state": {"method": "r²SCAN", "program": "our DFT code", "energy_above_hull_meV_per_atom": 19, "magnetic_order": "none"}, "notes_on_the_results": {"notes": ["Charges from +3 to −3 were calculated, in a supercell of 104 atoms whose images lie 11.8 Å apart. There, at one mean-value k-point, away from Γ, VASP relaxed 49 defect structures with PBEsol, and then, with r²SCAN, the best at each charge that the defect held. A relaxation stops, often at its first step in the second functional, once it is predicted to gain under 4 meV more in the first or 8 meV in the second, and that gain is counted. One that runs out of steps may have up to 50 meV left. The size correction (after Kumagai and Oba) uses a static permittivity of 5.7 to 10.9 by axis. Of two sites it is on the one that is lowest at a charge of +3, by 0.34 eV in PBEsol. Its other charges were started only there, and on another site its levels may differ.", "Aligned by the mean electrostatic potential, HSE06's valence-band top lies 0.83 eV below r²SCAN's, and its conduction-band bottom 0.37 eV above r²SCAN's, whose gap is 4.66 eV with the supercell's settings. Unless it is said below, a deep level stays put while those edges move, so its depth changes by that edge's shift.", "At a charge of +3, it has 4 O at 1.63 to 1.68 Å, where Ga had 4 O at 1.80 to 1.85 Å, and 2 Sr atoms have moved 0.6 to 0.7 Å away from the defect's site. At a charge of +2, with one unpaired electron and 94% of the atoms' spin on one Cr, it has 4 O at 1.68 to 1.74 Å, where Ga had 4 O at 1.80 to 1.85 Å. At a charge of +1, with two unpaired electrons and 94% of the atoms' spin on one Cr, it has 4 O at 1.73 to 1.80 Å, where Ga had 4 O at 1.80 to 1.85 Å. At a charge of 0, with three unpaired electrons and 97% of the atoms' spin on one Cr, it has 4 O at 1.81 to 1.90 Å, where Ga had 4 O at 1.80 to 1.85 Å. At a charge of −1, with four unpaired electrons and 94% of the atoms' spin on one Cr, it has 4 O at 1.91 to 2.12 Å, where Ga had 4 O at 1.80 to 1.85 Å, and lies 0.4 Å off the site.", "At a charge of 0 the defect can capture a hole from the valence-band top, which frees 3.26 eV. The atoms then move, by 5.1 amu^½ Å in mass-weighted distance, and give 1.55 eV to phonons, so the emission peaks at 1.71 eV. Of that relaxation, 0.42 eV is the correction for the cell's size, mostly for the ions' polarisation beyond it. The motion and its forces are only those within the cell. By the forces that set off that motion, the phonons' mean energy is 80 meV, and so the Huang–Rhys factor is 19. That makes the band 0.83 eV wide at half its height in the cold, and 0.87 eV at 300 K. The two states' parabolas cross 0.47 eV up, which is the classical barrier to capture without light. Any error in HSE06's gap passes into these energies. Stiff modes rule the phonons' mean energy, and far softer ones the atoms' motion, so that Huang–Rhys factor can't be trusted. This isn't the light of a transition within Cr's own d or f shells, which wasn't calculated. The hole is taken from its band's edge, though by this method it first traps itself in this crystal, by 1.06 eV, which would lower the zero-phonon line by as much. In our tests in GaN, this method's emission peaks were 0.15 to 0.9 eV too low.", "At a charge of +1, −1, −2 and −3 at least one starting structure didn't settle, or rearranged the whole cell, and is left out. Where Cr has a partly filled d or f shell, its levels are less sure, since r²SCAN misplaces such a shell. That near the valence-band top, and at so high a charge, (+3/+2) may not lie in the gap at all, given the error of the correction for the cell's size. That near the conduction-band bottom, and at so high a charge, (−1/−2) may not lie in the gap at all, given the error of the correction for the cell's size.", "O₂ is taken as no richer than at 1000 K and 1 bar, and all else is at 0 K. With the Fermi level less than 1.72 eV above the valence-band top its energy is below zero, so it would form until it had pushed the Fermi level back.", "At a charge of −3, where it isn't stable, the last carriers may be the band's own, which only so small a cell holds near the defect. The size correction reaches 1.9 eV, so the energy at a charge of +3 is less sure. The level (+3/+2) lies inside r²SCAN's own valence band, and would leave the gap if it moved with that edge to HSE06's. The level (−1/−2) lies inside r²SCAN's own conduction band, and would leave the gap if it moved with that edge to HSE06's. By this method, the last hole at a charge of +3 and +2 is bound hardly more deeply, if at all, than one that traps itself in the perfect crystal, which gains 1.06 eV with its self-interaction avoided. So it may belong or pass to the host, and those charges may not be stable. By this method, the last electron at a charge of −2 is bound hardly more deeply, if at all, than one that traps itself in the perfect crystal, which gains 0.67 eV with its self-interaction avoided. So it may belong or pass to the host, and that charge may not be stable. Its structure at a charge of −2 isn't described here, and may differ by bonds that are broken or made. Only the nearest neighbours are listed, so longer bonds may be left out. HSE06 often makes so wide a gap too narrow, by a few tenths of an eV or, in the widest, by over 2 eV, so levels may lie further from one edge or both than is given, and one just inside the true gap may be missed. The edges' error also passes into the formation energies of charged states, and of those with a shallow or localised carrier.", "The remaining notes are on the crystal's structure and ground state.", "The crystal lies 19 meV per atom above another structure of this formula, one from the Materials Project in space group P2_1/c."]}, "run_times": {"this_property": ["Our DFT code, r²SCAN single point (52 atoms, 18 k-points): 10 s on 16 vCPUs (AMD EPYC).", "Our DFT code, HSE06 single point (52 atoms, 8 k-points): 2.1 min on 32 vCPUs (AMD EPYC).", "Our DFT code, r²SCAN single point with band energies (52 atoms, 36 k-points, bands at 4 k-points): 16 s on 16 vCPUs (AMD EPYC).", "Our DFT code, r²SCAN DFPT Γ-point phonons, permittivity and Born charges with their ground state (52 atoms, 18 k-points, further k-points of its own for the field's response): 3.8 min on 16 vCPUs (AMD EPYC).", "pydefect, finite-size charge corrections, 47 runs: 2 to 4 s each on 4 vCPUs, summing to 2.0 min.", "Its runs, timed or not, include those on the perfect crystal, and any on an element, but not those behind its hull of competing phases."]}}